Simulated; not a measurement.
{"formula": "InGaF4", "space_group": "C2/c", "property": "relaxed structure and formation energy", "method": {"name": "r²SCAN", "program": "dft", "known_error": "On oxides and halides in our tests, it missed measured formation enthalpies by 0.07 eV per atom and volumes by 1% on average. Its competing phases and elements may have used any of our builds. Put on one zero, their energies agreed within 0.13 meV per atom in nine of ten, but about one magnetic run in fifty ended in another state."}, "notes": ["A learned potential took the relaxation's first steps, and DFT finished it. No distortion of lower symmetry was looked for, except any that an order of spins or orbitals brings, so the crystal may be unstable against one.", "The hull is built from a list of measured and predicted phases of these elements, in the same method. Most of those were relaxed by a learned potential and then loosely by DFT, which in a few left the potential's cell as it was.", "A label such as F1 counts that element's sites, in the structure's order.", "The formation energy is relative to tetragonal In, α-Ga and F₂ molecules.", "The gap of a halide in r²SCAN is typically 25 to 35% too narrow, by our tests."], "values": {"formation_energy_eV_per_atom": -2.53, "energy_above_hull_meV_per_atom": 31, "cohesive_energy_eV_per_atom": 3.99, "band_gap_eV": 2.95, "gap_is_direct": false, "least_direct_gap_eV": 3.28, "density_g_per_cm3": 4.62, "volume_Å3_per_atom": 15.61, "magnetic_order": "none", "dimensions_of_bonding": 3, "is_polar": false, "nearest_neighbours_Å": {"Ga–F": 1.84, "In–F": 2.54}, "neighbours": {"In": "4 F (2 at 2.54 and 2 at 2.69 Å) [InF₄, all to one side, with angles of 70, 94, 101 and 156°]", "Ga": "6 F (2 at 1.84, 2 at 1.91 and 2 at 1.97 Å) [GaF₆ octahedron, angles 78 to 100°]", "F1": "1 Ga at 1.84 Å and 2 In at 2.54 and 2.69 Å", "F2": "2 Ga at 1.91 and 1.97 Å (102° apart)"}, "shortest_distances_of_other_pairs_Å": {"Ga–Ga": 3.01, "In–Ga": 3.8, "In–In": 3.99}, "lowest_mixture_of_other_formulas": [{"formula": "GaF3", "space_group": "R-3c", "share_of_atoms": 0.444, "formation_energy_eV_per_atom": -2.903, "structure_is_from": "the Materials Project"}, {"formula": "InGaF6", "space_group": "R-3", "share_of_atoms": 0.444, "formation_energy_eV_per_atom": -2.859, "structure_is_from": "Alexandria"}, {"formula": "In", "share_of_atoms": 0.111}], "energy_above_that_mixture_meV_per_atom": 31}, "structure": {"cell": {"a": 7.802, "b": 10.678, "c": 4.916, "beta": 113.86}, "sites": [["In", "4e", 0, 0.1474, 0.25], ["Ga", "4e", 0, 0.5815, 0.25], ["F", "8f", 0.1476, 0.2995, 0.6795], ["F", "8f", 0.1454, 0.448, 0.1632]], "relaxed_in": "r²SCAN", "before_relaxation": {"source": "a calculated one from the Alexandria database", "space_group": "C2/c", "cell": {"a": 7.914, "b": 11.16, "c": 5.023, "beta": 115.31}, "sites": [["In", "4e", 0, 0.151, 0.25], ["Ga", "4e", 0, 0.5802, 0.25], ["F", "8f", 0.1475, 0.304, 0.683], ["F", "8f", 0.1495, 0.4512, 0.1663]]}}, "notes_on_the_results": {"notes": ["Through its 4 F, In shares edges with 2 In, and corners with 4 Ga. Through its 6 F, Ga shares edges with 2 Ga, and corners with 4 In.", "Another structure of this formula, one from OQMD in space group C2/c too but with its atoms arranged differently, lies 31 meV per atom below the crystal. That structure has a formation energy of −2.561 eV per atom and 14.2 Å³ per atom, and is listed with 12 atoms in its primitive cell. On its own mesh of k-points, that structure's gap is 2.5 eV in r²SCAN.", "No moments survive from a start with parallel spins.", "The band gap is indirect, from Γ to a point near k = (0.49, 0, 0.04). The least direct gap lies at a point near k = (0.36, 0, 0.02). Here k is in the reciprocal axes of the conventional cell."]}, "run_times": {"relaxation_and_ground_state": ["The learned potential PET-MAD, first guess at the structure, which DFT may not use (12 atoms): 17 s on 4 vCPUs (AMD EPYC).", "r²SCAN single point (12 atoms, 60 k-points, spin-polarised): 12 s on 4 vCPUs (AMD EPYC).", "r²SCAN relaxation (12 atoms, 60 k-points, 7 steps): 20 s on 4 vCPUs (AMD EPYC).", "r²SCAN relaxation (12 atoms, 200 k-points, 2 steps): 9 s on 16 vCPUs (AMD EPYC).", "r²SCAN single point with band energies (12 atoms, 60 k-points, bands at 118 k-points): 7 s on 16 vCPUs (AMD EPYC).", "r²SCAN single point with band energies, 2 runs (12 atoms, 60 k-points): 11 s (bands at 40 k-points) and 13 s (bands at 25 k-points) on 4 vCPUs (AMD EPYC).", "Together these used 9.1 vCPU-minutes."]}}